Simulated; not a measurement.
{"formula": "KTmS2", "space_group": "R-3m", "property": "Bader charges", "method": {"name": "r²SCAN, with Bader's analysis of the density", "program": "our DFT code", "known_error": "In our tests on ten compounds of lanthanides with 4f in the core, our DFT code's charge on the lanthanide was 0.03 to 0.08 e higher than VASP's, and no other element's differed by more."}, "notes": ["A Bader charge is not an oxidation state: in a salt it's usually smaller, and in an alloy it also counts how the atoms share the space.", "Our own script averages the atoms' charges, and gives any maximum of the density on a bond between two like atoms of a non-metal or metalloid to those atoms.", "The remaining notes are on the crystal's structure and ground state.", "Tm is calculated as trivalent, with its 4f electrons held in the core, so their moment and levels are left out. Its PAW file is pslibrary's, regenerated with an added f projector that was set by agreement with VASP.", "Tm's empty 4f level may really lie below the conduction band, and narrow the gap.", "The gap in r²SCAN is usually too narrow, unless a real 4f level lies inside it."], "values": {"mean_charges_e": {"K": 0.81, "Tm": 1.99, "S": -1.4}, "mean_basin_volumes_Å3": {"K": 20.8, "Tm": 14.5, "S": 32.4}}, "structure": {"cell": {"a": 3.977, "c": 21.913}, "sites": [["K", "3a", 0, 0, 0], ["Tm", "3b", 0, 0, 0.5], ["S", "6c", 0, 0, 0.2333]], "relaxed_in": "r²SCAN", "starting_structure": "a measured one from the Crystallography Open Database"}, "ground_state": {"method": "r²SCAN", "program": "our DFT code", "energy_above_hull_meV_per_atom": 0, "magnetic_order_without_4f_moments": "none"}, "run_times": {"this_property": ["Our DFT code, r²SCAN single point with Bader charges (4 atoms, 400 k-points): 6 s on 4 vCPUs (AMD EPYC)."]}}